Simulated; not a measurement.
{"formula": "Sr3Ni2O6", "space_group": "R-3c", "property": "refractive index and optical absorption", "method": {"name": "r²SCAN+U by independent particles, moved to HSE06's gap, without excitons, local fields, phonons or spin–orbit coupling", "program": "dft", "known_error": "We have no test on magnets, and in our tests on 54 other crystals with direct gaps over 1.2 eV, it missed the refractive index measured below the gap by 3% on average."}, "notes": ["In a magnet one shift for all transitions is crude, and those within an ion's own shell, which colour many such crystals, are missing.", "The onsets share the error of HSE06's gap. In our tests on 44 magnetic insulators of 3d metals, HSE06 missed the measured gap, mostly an edge of absorption, by 0.7 eV on average, and was usually too wide.", "Coordinates of k are in the reciprocal axes of the conventional cell.", "The remaining notes are on the crystal's structure and ground state.", "In our tests on oxides of divalent Mn or Ni, the gap in r²SCAN with a U was mostly too narrow, by up to 1.8 eV.", "r²SCAN+U can choose the wrong magnetic order, or give one to a crystal that really has none."], "caution": "The crystal's structure or ground state is in some doubt; see the notes after the results.", "structure": {"cell": {"a": 9.486, "c": 10.777}, "sites": [["Sr", "18e", 0.3663, 0, 0.25], ["Ni", "6a", 0, 0, 0.25], ["Ni", "6b", 0, 0, 0], ["O", "36f", 0.0252, 0.1691, 0.3917]], "relaxed_in": "r²SCAN+U (U = 2.4 eV on Ni)", "starting_structure": "a guess, made by putting other elements into another crystal's structure, and relaxing or resizing it with learned potentials"}, "values": {"refractive_index_at_long_wavelengths": 2.18, "electronic_permittivity": 4.74, "refractive_index_at_589_nm": 2.31, "refractive_index_at_589_nm_by_polarisation": {"across c": 2.27, "along c": 2.4}, "birefringence_at_long_wavelengths": 0.1, "birefringence_at_589_nm": 0.126, "abbe_number": 9.4, "onset_of_direct_absorption_at_1_per_μm_eV": 2.98, "onset_above_band_gap_eV": 0.07, "onset_of_direct_absorption_at_10_per_μm_eV": 3.34, "direct_absorption_at_589_nm_per_μm": 0, "efficiency_of_an_ideal_solar_cell_0.5_μm_thick_by_direct_absorption_percent": 4.8}, "ground_state": {"method": "r²SCAN+U", "program": "dft", "energy_above_hull_meV_per_atom": 0, "magnetic_order": "ferromagnetic", "kind_of_order_is_decided_in_this_method": false}, "notes_on_the_results": {"notes": ["Every transition is moved up by 1.10 eV, which makes the least direct gap 2.97 eV, as in HSE06. The band gap in HSE06 is 2.91 eV, and without phonons nothing is absorbed between the two.", "The transition across r²SCAN+U's least direct gap, at the zone-boundary point k = (0.5, 0.5, 0), is forbidden or nearly so: its Kane energy 2|p|²/m is under 0.01 eV. The first transition at that point whose mean Kane energy is 1 eV or more lies 0.78 eV higher.", "The polarisations' onsets lie close together: their spread, from where one reaches 1 per μm to where all do, is 0.03 eV.", "Up to 10 eV, the mean ε₂, smoothed, has peaks of 6.9 at 3.9 eV, 4.8 at 5.6 eV and 4.1 at 9.1 eV.", "Sunlight (AM1.5G) offers 2.4 mA/cm² above the band gap of 2.91 eV, of which a film 500 nm thick on a mirror, with no reflection at its front, absorbs 2.0. With only the radiative loss of a perfect absorber with that gap, a film's efficiency would be 4.8%.", "The remaining notes are on the crystal's structure and ground state.", "The magnetic order is undecided, since the lowest states are too close to rank with confidence.", "The gap depends on the order: in r²SCAN+U and on the same k-points, another state, with opposed spins and no net moment, has a gap that is 0.06 eV wider."]}, "run_times": {"this_property": ["HSE06 single point (22 atoms, 32 k-points, spin-polarised): 2.5 min on 16 vCPUs (AMD EPYC).", "r²SCAN+U single point with independent-particle optics, 2 runs (22 atoms, 128 k-points, spin-polarised): 24 s (1 k-point for the optics, 81 empty bands) and 12 min (113 empty bands) on 16 vCPUs (AMD EPYC).", "Together these used 3.9 vCPU-hours."]}}